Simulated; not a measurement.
{"formula": "Y2Ag2SeS3", "space_group": "Cm", "property": "Bader charges", "method": {"name": "r²SCAN, with Bader's analysis of the density", "program": "our DFT code", "known_error": "In our tests on over 100 crystals, our DFT code's and VASP's mean charges of an element differed by 0.01 e in the median, and by about 0.3 e at most, in perchlorates, where our DFT code's match a calculation with all the electrons."}, "notes": ["A Bader charge is not an oxidation state: in a salt it's usually smaller, and in an alloy it also counts how the atoms share the space.", "Our own script averages the atoms' charges, and gives any maximum of the density on a bond between two like atoms of a non-metal or metalloid to those atoms.", "The remaining notes are on the crystal's structure and ground state.", "r²SCAN puts Cu's and Ag's filled d levels too high, so such a compound's gap is typically 0.6 to 1.1 eV too narrow, and can close."], "structure": {"cell": {"a": 9.465, "b": 9.226, "c": 4.135, "beta": 90.85}, "sites": [["Ag", "4b", 0, 0.2493, 0], ["Y", "2a", 0.2401, 0, 0.7917], ["Y", "2a", 0.7544, 0, 0.2519], ["Se", "2a", 0.4501, 0, 0.3001], ["S", "2a", 0.0468, 0, 0.2802], ["S", "4b", 0.2482, 0.3004, 0.7555]], "relaxed_in": "r²SCAN", "starting_structure": "a calculated one from the Open Quantum Materials Database"}, "values": {"mean_charges_e": {"Ag": 0.33, "Y": 2.03, "Se": -1.11, "S": -1.21}, "mean_basin_volumes_Å3": {"Ag": 20.4, "Y": 14.6, "Se": 29.7, "S": 27.0}}, "ground_state": {"method": "r²SCAN", "program": "our DFT code", "energy_above_hull_meV_per_atom": 27, "magnetic_order": "none"}, "run_times": {"this_property": ["Our DFT code, r²SCAN single point with Bader charges (8 atoms, 192 k-points): 28 s on 4 vCPUs (AMD EPYC)."]}}